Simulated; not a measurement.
{"formula": "Ti4ON3", "space_group": "Pm-3m", "property": "lattice thermal conductivity", "of": {"temperature_K": 600}, "method": {"name": "the phonons' Boltzmann equation with three-phonon, four-phonon and isotope scattering but none by electrons, and wave-like tunnelling between branches, on forces from r²SCAN", "program": "The DFT code, phono3py 4.13 and FourPhonon 1.3, with our own scripts for the force constants", "known_error": "In our test on six metals, against the lattice's part in published calculations that have the electrons' scattering, three came within 15% and three were about 2 to 4 times too high, and four carbides and nitrides that we checked for their high values were 4 to 9 times too high."}, "notes": ["The conductivity is the ordered model's. Scattering by disorder is left out, so the disordered alloy's may be several times lower, above all where it mixes unlike masses.", "The conductivity is a mean over directions, for the perfect lattice as it is at 0 K, whether or not that survives to this temperature.", "The force constants were fitted to the forces in 62 randomly displaced supercells, without the long-range forces of Born charges, which need a gap.", "In r²SCAN the crystal has no gap, or one of under 0.1 eV. Heat that electrons carry, which is most of a good metal's, is left out, and so is their scattering of phonons. In our test, InAs, InSb and black phosphorus, whose calculated gaps are under 0.1 eV, came within 13% of their measured conductivities. Cu, TiC and θ-TaN came within 15% of the lattice's part in published calculations that have that scattering, but W was 4 times as high. Al was about 2 to 3.5 times as high as published even without it. TiN, HfN, TaC and NbC, which were checked for their high values, were 4 to 9 times as high as published lattice parts.", "The strongest bonds set the cubic forces' share, which says little of a loosely held atom.", "The carriers' medians are weighted by the heat that each mode carries, and that of the free path needn't be the product of the other two. These medians follow whichever modes still carry the heat, so more scattering can raise them.", "Branches are counted from the lowest at each wavevector.", "The phonons' mesh has 1,331 wavevectors, and a listed mode's share of the heat is that of all its equivalent wavevectors together. The modes nearest Γ also stand for the longer waves that the mesh misses, so their shares, and those of the lowest frequencies, depend on the mesh. The four-phonon rates are sampled at random, so the lifetime and share of a mode that is scattered mostly that way can be far off.", "Tunnelling between branches is in the conductivity, and is left out of the shares of the heat and of the medians. Tunnelling isn't calculated again for any figure in grains, with one isotope or without four-phonon scattering.", "The grains' walls are taken to scatter every phonon.", "The heat capacity and the diffusivity too are the vibrations' alone.", "The supercells' electrons are smeared by 0.2 eV, which weakens any anomaly that comes from the Fermi surface.", "Wavevectors q are in the reciprocal axes of the conventional cell."], "caution": "Some of these results are doubtful; see the notes after them.", "structure": {"cell": {"a": 4.238}, "sites": [["Ti", "1a", 0, 0, 0], ["Ti", "3c", 0, 0.5, 0.5], ["O", "1b", 0.5, 0.5, 0.5], ["N", "3d", 0.5, 0, 0]], "relaxed_in": "r²SCAN", "starting_structure": "an ordered model of a disordered alloy, made by putting other elements into a structure from the Materials Project or the Crystallography Open Database and relaxing it with the learned potential PET-OMat"}, "values": {"conductivity_W_per_m_K": 22, "isotopically_pure_conductivity_W_per_m_K": 23, "conductivity_in_100_nm_grains_W_per_m_K": 12, "lattice_thermal_diffusivity_mm2_per_s": 5.4, "isochoric_heat_capacity_MJ_per_m3_K": 4.04, "heat_carriers": {"median_free_path_nm": 71, "median_speed_km_per_s": 4.7, "median_lifetime_ps": 17, "percent_of_heat_capacity_that_carries_half_the_heat": 1.0}, "frequency_below_which_heat_is_carried_cm-1": {"50%": 130, "90%": 201}, "percent_of_heat_by_frequency_cm-1": {"0 to 50": 10, "50 to 75": 4, "75 to 100": 9, "100 to 125": 24, "125 to 150": 19, "150 to 175": 18, "175 to 200": 6, "200 to 225": 6, "over 225": 4}, "percent_of_heat_by_branch": {"1": 44, "2": 23, "3": 18, "4": 2, "5": 3, "6": 4, "7 to 24": 7}, "modes_that_carry_the_most_heat": [{"branch": 3, "at": "q = (1/11, 1/11, 1/11)", "equivalent_wavevectors": 8, "frequency_cm-1": 112, "speed_km_per_s": 8.9, "lifetime_ps": 38, "percent_of_heat": 6.4}, {"branch": 1, "at": "q = (3/11, 2/11, 1/11)", "equivalent_wavevectors": 48, "frequency_cm-1": 136, "speed_km_per_s": 4.7, "lifetime_ps": 26, "percent_of_heat": 5.4}, {"branch": 1, "at": "q = (3/11, 1/11, 0)", "equivalent_wavevectors": 24, "frequency_cm-1": 111, "speed_km_per_s": 4.7, "lifetime_ps": 41, "percent_of_heat": 4.6}, {"branch": 1, "at": "q = (2/11, 1/11, 0)", "equivalent_wavevectors": 24, "frequency_cm-1": 79, "speed_km_per_s": 4.8, "lifetime_ps": 33, "percent_of_heat": 4.4}, {"branch": 1, "at": "q = (1/11, 1/11, 0)", "equivalent_wavevectors": 12, "frequency_cm-1": 50, "speed_km_per_s": 4.9, "lifetime_ps": 39, "percent_of_heat": 3.4}, {"branch": 1, "at": "q = (3/11, 2/11, 0)", "equivalent_wavevectors": 24, "frequency_cm-1": 124, "speed_km_per_s": 4.5, "lifetime_ps": 32, "percent_of_heat": 3.3}, {"branch": 1, "at": "q = (1/11, 0, 0)", "equivalent_wavevectors": 6, "frequency_cm-1": 35, "speed_km_per_s": 5.0, "lifetime_ps": 64, "percent_of_heat": 3.3}, {"branch": 2, "at": "q = (1/11, 0, 0)", "equivalent_wavevectors": 6, "frequency_cm-1": 35, "speed_km_per_s": 5.0, "lifetime_ps": 64, "percent_of_heat": 3.3}], "heat_capacity_weighted_anharmonic_linewidth_percent_of_frequency": 2.5, "cubic_forces_at_classical_thermal_displacements_percent_of_harmonic": 19, "four_phonon_percent_of_heat_carrying_phonons_scattering": 40, "tunnelling_percent_of_conductivity": 2}, "ground_state": {"method": "r²SCAN", "program": "dft", "energy_above_hull_meV_per_atom": 59, "magnetic_order": "none"}, "notes_on_the_results": {"notes": ["Its phonons live so long that scattering by electrons, which is left out, may well dominate. So the conductivity may be several times too high, and fall too fast with temperature.", "The conductivity would be 139% higher without four-phonon scattering, and 1% higher in the relaxation-time approximation. The rise without four-phonon scattering is more than those collisions' share suggests, partly since it rests on modes with little other scattering, which are sampled coarsely.", "Our own correction for the longest sound waves, which phono3py's mesh samples poorly, gives 8% of the conductivity.", "A separate calculation of its harmonic spectrum, by frozen waves, found no imaginary mode at its own wavevectors."]}, "run_times": {"this_property": ["Drawing of randomly displaced supercells: 1 s on 4 vCPUs (Intel Xeon).", "r²SCAN single point, 66 runs: from 8 s (24 atoms, 72 k-points) to 54 s (40 atoms, 128 k-points) on 16 vCPUs (AMD EPYC), summing to 22 min.", "phono3py and FourPhonon, phonon Boltzmann transport with three-phonon scattering and randomly sampled four-phonon processes, after a fit of force constants to given forces (8 atoms, 1,331 three-phonon q-points): 53 s on 16 vCPUs (Intel Xeon).", "Together these used 6.0 vCPU-hours."]}}